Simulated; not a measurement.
{"formula": "RhAu7", "space_group": "Fm-3m", "property": "electric field gradients and quadrupole couplings", "method": {"name": "r²SCAN", "program": "dft", "known_error": "These runs use's own PAW data, which differ from the ground state's."}, "notes": ["The gradients are for atoms at rest. Vzz is the tensor's principal value of largest size. A coupling is the size of eQVzz/h, for the isotope's tabulated quadrupole moment Q (Stone, IAEA, INDC(NDS)-0833, 2021). A site's number counts its element's sites in the structure's order.", "Spin–orbit coupling is left out, which can move the gradients at and beside Au. In our tests it moved some heavy elements' by next to nothing, and Bi's in Bi₂Se₃ by over half."], "values": {"sites": {"Rh": {"Vzz_1e21_V_per_m2": 0.0}, "Au1": {"Vzz_1e21_V_per_m2": 0.0}, "Au2": {"Vzz_1e21_V_per_m2": -4.02, "asymmetry": 0.24, "Vzz_axis": "along ⟨110⟩ (towards a neighbouring Rh)", "isotope": "197Au", "quadrupole_coupling_size_MHz": 53.2, "highest_NQR_line_MHz": 26.9}}}, "structure": {"cell": {"a": 8.167}, "sites": [["Rh", "4a", 0, 0, 0], ["Au", "4b", 0.5, 0.5, 0.5], ["Au", "24d", 0, 0.25, 0.25]], "relaxed_in": "r²SCAN", "starting_structure": "a calculated one from the Alexandria database"}, "ground_state": {"method": "r²SCAN", "program": "dft", "energy_above_hull_meV_per_atom": 71, "magnetic_order": "none"}, "notes_on_the_results": {"notes": ["By Löwdin's projections in the DFT code, Au2's d orbitals hold 9.75 electrons, and dxy + dx²−y² − (dxz + dyz)/2 − dz² is +0.02, with z along the axis of Vzz. These counts move charge from anions to cations, so they compare only between sites with like neighbours, and to about 0.03 electron. A positive imbalance makes Vzz more positive, but uneven p orbitals, which aren't counted, often outweigh it.", "The gradient at Au2 is less sure than the known error says. Those of linear gold(I) were 11 to 38% too small, and those of square-planar gold(III) up to 1.9 mm/s off, most of all where the measured one is near zero."]}, "run_times": {"this_property": ["r²SCAN single point with electric field gradients (8 atoms, 14×14×14 k-mesh): 26 s on 4 vCPUs (Intel Xeon).", "r²SCAN single point with electric field gradients on a coarser k-mesh as a check (8 atoms, 11×11×11 k-mesh): 42 s on 4 vCPUs (Intel Xeon).", "r²SCAN single point (8 atoms, 9×9×9 k-mesh): 11 s on 4 vCPUs (AMD EPYC).", "Together these used 5.3 vCPU-minutes."]}}